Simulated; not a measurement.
{"formula": "ZnPtSbO6", "space_group": "P-31c", "property": "surface energy and work function", "of": {"face": "(1 0 -1 3)", "terminations": ["half a plane of O, with Zn at 0.64 Å, O at 0.74 Å, PtO at 0.88 Å, half a plane of O at 1.23 Å and SbO at 1.63 Å beneath it as cut", "half a plane of O, with O at 0.74 Å, PtO at 0.88 Å, half a plane of O at 1.23 Å and SbO at 1.63 Å beneath it as cut"]}, "method": {"name": "r²SCAN on a slab", "program": "dft", "known_error": "In our r²SCAN tests on four faces of Fe and Ni, work functions were 0.25 to 1.0 eV too low, and Fe's mean surface energy matched measurement; other magnets' are untested."}, "notes": ["The slab was started in the crystal's magnetic order, and no other was tried at the face.", "The surface stress is rough: in our test on one face of a metal, it went from 0.8 to 1.9 N/m with the mesh and the thickness.", "The cut isn't flat, but goes round some atoms.", "The cut breaks 8.4 Zn–O (2.13 Å), 2.4 Pt–O (1.98 Å) and 2.4 Sb–O (2.00 Å) bonds per nm², for the two new faces together.", "The slab's two sides differ, so its energy and stress are their means, and any pair of numbers is in the order of the terminations.", "The slab is bare and stoichiometric. A learned potential (PET-OMat) chose its cut and starting positions, from which r²SCAN relaxed it, with its middle held. A reconstruction may have been missed, and no other thickness was tried.", "The values leave out spin–orbit coupling.", "The remaining notes are on the crystal's structure and ground state.", "Without a U, r²SCAN can turn an insulating oxide or halide with moments into a metal.", "r²SCAN can give a metal moments that are too large, or that the real one lacks, and can choose the wrong order."], "caution": "Some of these results are doubtful; see the notes after them.", "structure": {"cell": {"a": 5.179, "c": 8.751}, "sites": [["Zn", "2b", 0, 0, 0], ["Pt", "2c", "1/3", "2/3", 0.25], ["Sb", "2d", "2/3", "1/3", 0.25], ["O", "12i", 0.0022, 0.3493, 0.1299]], "relaxed_in": "r²SCAN", "starting_structure": "a calculated one from the Alexandria database", "slab": {"atoms": 90, "thickness_A": 12.2, "surface_cell": {"a": 5.18, "b": 16.26, "gamma": 80.8}}}, "values": {"mean_surface_energy_J_per_m2": 0.91, "work_function_eV": [6.87, 7.26], "mean_tensile_surface_stress_averaged_over_directions_N_per_m": 0.8, "outer_atoms_move_out_from_slab_middle_A": [{"O": 0.02}, {"O": 0.0}]}, "ground_state": {"method": "r²SCAN", "program": "dft", "energy_above_hull_meV_per_atom": 104, "magnetic_order": "ferromagnetic"}, "notes_on_the_results": {"notes": ["Relaxing moves Zn atoms by up to 1.2 Å, so the values are of a face that has rearranged, and may no longer end as it was cut.", "The remaining notes are on the crystal's structure and ground state.", "The Pt ions lie on a symmetry axis and, by a rough count from the net moment, may have their d level partly filled. Uniform strains that split it led to no clearly lower state, but no run started from a Jahn–Teller distortion that alternates from ion to ion. So r²SCAN could have missed a gap that needs such a distortion, or an order of the orbitals or charges.", "Spin–orbit coupling takes the ground state's density of states at the Fermi level from 0.34 to 0.55 per eV per atom. So large a change may come from a sharp peak, and is then unreliable.", "Spin–orbit coupling takes the ground state's largest spin moment from 0.24 to 0.13 μB."]}, "run_times": {"this_property": ["The learned potential PET-OMat, first guess at the structure, which DFT may not use (18 atoms): 8 s on 4 vCPUs (AMD EPYC).", "The learned potential PET-OMat, screening and relaxations of candidate slabs, 4 runs: from 98 s (at most 96 atoms, 1 face) to 7.0 min (at most 96 atoms, 11 faces) on 16 vCPUs (AMD EPYC), summing to 16 min.", "r²SCAN relaxation in a fixed cell, 3 runs (spin-polarised, cell with vacuum): from 3.6 min (72 atoms, 35 k-points, 6 steps) to 15 min (90 atoms, 21 k-points, 6 steps) on 16 vCPUs, summing to 27 min.", "r²SCAN single point, 6 runs (spin-polarised): from 2.0 min (18 atoms, 1,188 k-points) to 15 min (90 atoms, 44 k-points, cell with vacuum) on 16 vCPUs, summing to 40 min.", "Together these used 22 vCPU-hours.", "These runs were for 3 cuts of its faces together."]}}